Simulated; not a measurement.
{"formula": "Na2Mn2S3", "space_group": "C2/c", "property": "refractive index and optical absorption", "method": {"name": "r²SCAN by independent particles, moved to HSE06's gap, without excitons, local fields, phonons or spin–orbit coupling", "program": "dft", "known_error": "We have no test on magnets, and in our tests on 54 other crystals with direct gaps over 1.2 eV, it missed the refractive index measured below the gap by 3% on average."}, "notes": ["In a magnet one shift for all transitions is crude, and those within an ion's own shell, which colour many such crystals, are missing.", "The onsets share the error of HSE06's gap. In our tests on eight chalcogenides of divalent manganese, HSE06 missed the measured gap by 0.3 eV on average, and was about 1 eV too narrow in the one oxide.", "The remaining notes are on the crystal's structure and ground state.", "A non-collinear magnetic order, of which none was calculated, may be lower.", "r²SCAN can choose the wrong magnetic order, or give one to a crystal that really has none."], "caution": "The crystal's structure or ground state is in some doubt; see the notes after the results.", "values": {"refractive_index_at_long_wavelengths": 2.12, "electronic_permittivity": 4.47, "refractive_index_at_589_nm": 2.21, "refractive_index_at_589_nm_by_polarisation": {"along a": 2.17, "perpendicular to the ab plane": 2.21, "along b": 2.26}, "birefringence_at_long_wavelengths": 0.073, "birefringence_at_589_nm": 0.091, "abbe_number": 15, "onset_of_direct_absorption_at_1_per_μm_eV": 3.59, "onset_above_band_gap_eV": 0.12, "onset_of_direct_absorption_at_10_per_μm_eV": 3.88, "direct_absorption_at_589_nm_per_μm": 0, "efficiency_of_an_ideal_solar_cell_0.5_μm_thick_by_direct_absorption_percent": 0.9}, "structure": {"cell": {"a": 14.79, "b": 13.172, "c": 6.804, "beta": 116.92}, "sites": [["Na", "4e", 0, 0.07, 0.25], ["Na", "4e", 0, 0.7824, 0.25], ["Na", "8f", 0.1002, 0.4144, 0.6293], ["Mn", "8f", 0.1878, 0.2386, 0.2627], ["Mn", "8f", 0.2121, 0.0758, 0.7937], ["S", "8f", 0.1129, 0.3841, 0.0494], ["S", "8f", 0.136, 0.2179, 0.5513], ["S", "8f", 0.1496, 0.0757, 0.0707]], "relaxed_in": "r²SCAN", "starting_structure": "a calculated one from the Materials Project"}, "ground_state": {"method": "r²SCAN", "program": "dft", "energy_above_hull_meV_per_atom": 0, "magnetic_order": "antiferromagnetic"}, "notes_on_the_results": {"notes": ["Every transition is moved up by 0.98 eV, which makes the least direct gap 3.47 eV, as in HSE06. That is also its band gap.", "The transition across r²SCAN's least direct gap is forbidden or nearly so: its Kane energy 2|p|²/m is under 0.01 eV. The first transition at that point whose mean Kane energy is 1 eV or more lies 0.81 eV higher.", "Some polarisation reaches 1 per μm at 3.58 eV, and at 3.67 eV all of them do, a spread of 0.09 eV. The first polarisation lies at 16° from c and the last at 13° from a, 88° apart.", "Up to 10 eV, the mean ε₂, smoothed, has peaks of 4.8 at 4.8 eV and 5.5 at 8.7 eV.", "The remaining notes are on the crystal's structure and ground state.", "Without a U, the gap in r²SCAN of a compound with moments on an open d shell can be several times too narrow."]}, "run_times": {"this_property": ["HSE06 single point with band energies (56 atoms, 4 k-points, bands at 7 k-points, spin-polarised): 3.4 min on 32 vCPUs (AMD EPYC).", "r²SCAN single point with independent-particle optics (56 atoms, 48 k-points, 303 empty bands, spin-polarised): 1.7 h on 32 vCPUs (AMD EPYC).", "r²SCAN single point with independent-particle optics (56 atoms, 48 k-points, 1 k-point for the optics, 170 empty bands, spin-polarised): 4.5 min on 16 vCPUs (AMD EPYC).", "Together these used 57 vCPU-hours."]}}